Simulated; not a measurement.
{"step": "IrCl(CO)3* → IrCl(CO)2* + CO*", "covered_by": "CH3*, 6 in the cell, or 5.8 a nm²", "face": "Ir(111)", "about": "Part of a network of reactions for the thermal atomic layer deposition of Ir on itself. The slab was cut from the crystal at rev-vdW-DF2's lattice (a = 3.859 Å), and is 11.1 Å thick, with its lowest 67% of atoms held. In rev-vdW-DF2's tests of this slab with Cl, CO and an adatom, a finer k-mesh than the energies' moved an energy of adsorption by up to 0.02 eV (1.0%), a wider cell (where the site was the same) by 0.05 eV (2.3%), and more held layers by 0.06 eV (2.9%), where the percentages are of those energies' mean size.", "method": "Plane-wave PAW DFT in our DFT code. rev-vdW-DF2 made the structures and vibrations, from starts that learned potentials proposed, and r²SCAN+rVV10, optB88-vdW and RPBE are single points on those structures. optB88-vdW is close kin to rev-vdW-DF2, so their agreement shows little. RPBE has no dispersion, so it binds large fragments too weakly, to the slab and to each other. A star marks what is adsorbed. Energies are electronic, with no zero-point energy unless they say so. PET-MAD ran with D3 dispersion. The slab is Ir96, with its lowest 64 atoms held, in a cell of 1.03 nm² by 30 Å, with a dipole correction. Its k-mesh is 2×2 shifted for structures and 3×3 shifted for energies, which are extrapolated from a Gaussian smearing of 0.2 eV. Each energy had a search for lower electronic states. rev-vdW-DF2's also tested for a magnet, and the other methods have spin only where it found one. In a bond or a structure the slab's atoms are marked (s) and the layer's (l), and z is from the slab's highest atom under the layer alone. Atoms count as bonded within 1.22 times the sum of their covalent radii plus 0.1 Å, and hollows of different stacking aren't told apart. Wavenumbers are with the slab held still, so by the reduced mass the stretch of a bond to one of its atoms is too low, by up to about half where that atom is much the lighter. The layer is held still too, so the stretch of a heavy atom's bond to one of its light atoms can be several times too low. The layer's copies are spectators, and whatever the equation names is added to them. Every structure has that same count, which stay whole on the slab but are arranged anew, and its energy is taken against the layer alone, as its own search arranged it, which needn't be the lowest way. What is added can squeeze the spectators into the rest of a small cell, which can cost more than on a wide face at this coverage. Only a metal atom that is added, bare or in a complex, may bond to spectators, and not if one of its ligands is their like. Any other bond to one counts as another species, and so as another step. Whether such a layer would form, or last at a process's temperature, isn't tested here. Each reactant and product is at its lowest found, in a cell of its own with the whole layer. But IrCl(CO)3* was sought by landing the free molecule, so a lower form may lie behind a barrier. A path may pass through such a form, and the values still count from the given one.", "the_layer_alone_in_rev-vdW-DF2": {"copies_by_their_bonds": {"C to 1 Ir": 6}}, "search": "The learned potential PET-MAD began 18 scans and 40 guesses with the bonds half made, tried tops in 80 further arrangements of the spectators, and refined the lowest. DFT tried 3 of its lowest paths, and a lower one may exist. Moves between sites, of the spectators too, are taken to be faster than the step.", "known_errors": ["Against 15 barriers of small molecules on Ru, Rh, Ir and NiAl, derived from measurements (three are those of functionals that match molecular beams, one of them RPBE), the mean absolute error was 0.41 eV (46% of the mean size) in rev-vdW-DF2, 0.50 (55%) in r²SCAN+rVV10, 0.35 (39%) in optB88-vdW and 0.16 (18%) in RPBE. On average rev-vdW-DF2 put the 7 from the gas 0.56 eV (77%) too low, the 5 splittings on the surface 0.29 eV (31%) too low and the 3 recombinations 0.28 eV (22%) too high. In rev-vdW-DF2, 29 differences between them of over 0.2 eV (0.87 on average) were 58% off, and 86% had the right sign. So rev-vdW-DF2 missed our pass mark (0.2 eV and 25%, with differences under 50% off and 85% right in sign). RPBE met it. Trends between faces are barely tested. No measured case had a halogen, a precursor or a large ligand, or was on Mo or a silicide.", "In all 26 whole reactions that were checked against tabulated enthalpies (of metal halides, carbonyls and RuO₄), all four methods put the way from the gaseous precursor to the film too far uphill, by a mean 1.6 to 1.9 eV a molecule (47% to 57% of the mean size). Their spread doesn't show this error, and how it's shared among the steps is unknown.", "That check is of clean faces. Among spectators only two values were checked, water's binding among O on Ru and CO's barrier to burning among O on Rh (with 0.44 of a layer, against the measured 0.5), and the mean absolute error was 0.18 eV (20% of the mean size) in rev-vdW-DF2, 0.33 (37%) in r²SCAN+rVV10, 0.18 (21%) in optB88-vdW and 0.27 (30%) in RPBE. These are too few for a pass.", "A lower arrangement may exist. A fragment that is no step's reactant has seldom had such a start.", "Of 161 random states and tops on covered faces, a search twice as long from another seed found one lower by over 0.1 eV for 29 (18%), by 1.12 eV at most, and only a higher one for 25. It found one for 1 of the 2 that had none.", "In 14 random cases with no spin in the narrower cells, VASP's r²SCAN+rVV10 gave the saddles' heights over their two ends within 0.008 eV of this program's on average (1.0% of their mean size), and 0.04 eV at worst."], "outcome": "The top is a saddle that was converged on DFT's forces, with a negative curvature along its mode. DFT relaxations from its two sides gave the structures before and after it. Those could stop at 0.05 eV/Å, so either may be a shelf and no true minimum.", "top_above_the_reactants_eV": {"covered": {"rev-vdW-DF2": 0.33, "r²SCAN+rVV10": 0.31, "optB88-vdW": 0.34, "RPBE": 0.35, "range": "0.04 eV, 12% of their mean size (0.03 eV without RPBE)"}, "clean": {"rev-vdW-DF2": 0.02, "r²SCAN+rVV10": 0.02, "optB88-vdW": 0.03, "RPBE": 0.02}}, "top_above_the_free_molecule_eV": {"covered": {"rev-vdW-DF2": -1.96, "r²SCAN+rVV10": -2.62, "optB88-vdW": -1.84, "RPBE": 0.64, "range": "3.26 eV, 185% of their mean size (0.78 eV without RPBE)", "signs": "differ, but only by RPBE's"}, "clean": {"rev-vdW-DF2": -3.31, "r²SCAN+rVV10": -3.93, "optB88-vdW": -3.21, "RPBE": -1.54}}, "rise_of_the_top_from_the_clean_face_eV": {"rev-vdW-DF2": 1.35, "r²SCAN+rVV10": 1.31, "optB88-vdW": 1.37, "RPBE": 2.18, "range": "0.87 eV, 56% of their mean size (0.06 eV without RPBE)", "signs": "agree"}, "entrance": "PET-MAD pressed the molecule through the layer onto the slab and lifted it off in several ways, and DFT relaxed only the highest point of the lowest one or two, with the height of its centre held and springs that keep its bonds from stretching far, which can raise it. A point whose layer then moved by over 0.8 Å is passed over, so the easiest way in may be lower. It lay 3.3 Å from the slab, and at -0.45 eV against the free molecule in rev-vdW-DF2. So no clear barrier over the gas was seen, but the potential may hide one further in. The layer moved by up to 0.7 Å in that relaxation, so a point further in may lie higher.", "rates": {"about": "By transition-state theory, at kT/h over the highest in free energy of the top and the two sides, with no tunnelling, diffusion or count of equivalent paths. Where two fragments meet, a constant is per site, and is to be multiplied by both coverages. The adsorbate's atoms vibrate harmonically on a rigid slab, with imaginary modes and those under 50 cm⁻¹ raised to that, which understates the entropy of what is loosely bound. They leave out the layer's own vibrations and the entropy of its arrangements. The products apart have no energy here, so no rise to them is counted.", "°C": [200, 300, 400], "forward": {"rev-vdW-DF2_zero_point_change_to_the_top_eV": -0.02, "rev-vdW-DF2_prefactor_over_the_top_at_300_°C_per_s": "6.4e+12", "log10_rate_constant_per_s": {"rev-vdW-DF2": [9.5, 10.1, 10.5], "r²SCAN+rVV10": [9.7, 10.3, 10.7], "optB88-vdW": [9.3, 10.0, 10.4], "RPBE": [9.2, 9.8, 10.3], "range": [0.5, 0.5, 0.4], "range_without_RPBE": [0.4, 0.3, 0.3]}}, "from_the_gas": {"about": "Of an ideal gas that is trapped at every collision, and then either leaves or takes this step, on 15 sites a nm². It assumes a free way to where the path begins, which may be a ready hole in the layer, so the real chance may be orders of magnitude lower.", "collisions_per_site_and_s_at_10_Pa": [4600.0, 4200.0, 3800.0], "log10_chance_per_collision_if_the_way_in_is_free": {"rev-vdW-DF2": [0.0, 0.0, 0.0], "r²SCAN+rVV10": [0.0, 0.0, 0.0], "optB88-vdW": [0.0, 0.0, 0.0], "RPBE": [-13.8, -12.4, -11.5], "range": [13.8, 12.4, 11.5], "range_without_RPBE": [0.0, 0.0, 0.0]}}}, "in_rev-vdW-DF2": {"apart": {"IrCl(CO)3*": "Ir to 3 Ir; C to 1 Ir; Cl to 1 Ir"}, "along_the_path": {"before": {"eV_against_the_top_on_the_structures_mesh": -0.12, "parting_Ir1–C2_Å": 2.08, "bonded": "Ir to 3 Ir; C to 1 Ir; Cl to 1 Ir"}, "top": {"eV_against_the_top_on_the_structures_mesh": 0.0, "parting_Ir1–C2_Å": 2.67, "bonded": "Ir to 3 Ir; C to 1 Ir; Cl to 1 Ir"}, "after": {"eV_against_the_top_on_the_structures_mesh": -0.37, "parting_Ir1–C2_Å": 3.25, "bonded": "Ir to 3 Ir; C to 2 Ir; Cl to 1 Ir"}}, "at_the_top": {"bonds_to_the_slab_Å": {"Ir1–Ir(s)": [2.64, 2.67, 2.73], "C2–Ir(s)": [1.85], "Cl8–Ir(s)": [2.42]}, "own_bonds_Å": {"C2–O3": 1.17, "Ir1–C4": 1.9, "C4–O5": 1.16, "Ir1–C6": 1.91, "C6–O7": 1.15, "Ir1–Cl8": 2.42}, "bader_charge_e": -0.27, "bader_charges_e": {"Ir1": 0.53, "C2": 0.9, "O3": -1.11, "C4": 0.97, "O5": -1.1, "C6": 0.98, "O7": -1.09, "Cl8": -0.34}, "work_function_eV": {"the_layer_alone": 4.97, "with_it": 5.23}, "wavenumbers_cm-1": "4 52 76 80 88 107 110 123 127 142 206 267 308 401 422 435 442 463 483 499 528 1924 1968 2023", "to_the_nearest_spectators_Å": ["C4–H(l) 2.31", "C6–H(l) 2.46", "O3–H(l) 2.47"], "structure_Å": "Ir1 0.00 0.00 2.11; C2 -2.46 1.03 1.90; O3 -3.00 1.14 2.93; C4 0.14 1.44 3.33; O5 0.04 2.28 4.12; C6 -0.86 -0.96 3.51; O7 -1.34 -1.42 4.45; Cl8 2.14 -1.13 2.33; Ir(s) -0.31 -1.44 -0.13; Ir(s) -1.73 0.92 0.20; Ir(s) 1.03 0.92 -0.15; Ir(s) 2.42 -1.44 -0.06; H(l) 1.68 2.93 2.45; H(l) -2.15 -2.69 2.33; H(l) -4.05 3.23 2.16"}}, "notes": ["In RPBE the reactant lies above the free molecule at this structure, so barriers and rates from that state mean little there."], "doubts": ["Some of these results are doubtful; see the notes after them."], "notes_on_the_results": {"doubts": ["In rev-vdW-DF2 1 of 6 starts of IrCl(CO)3* didn't stay as they were. The lowest of those became Ir(CO)3* + Cl*, 0.16 eV below the given state, which may be short-lived.", "On PET-MAD 22 of 64 starts of IrCl(CO)3* on the clean face broke up, so it may split as it lands. Its state is only the lowest that stayed whole.", "On a rigid slab the saddle has no imaginary mode, so its lowest one is left out of the rates."]}, "run_times": ["a search for a fragment's layers with the learned potential PET-MAD (152 atoms): 4,405 s on 16 vCPUs (AMD EPYC).", "anneals by molecular dynamics, and relaxations with a learned potential, and not DFT (120 atoms): 100 s on one shared H100.", "relaxations with a learned potential, and not DFT (120 atoms): 1 s on one shared H100.", "rev-vdW-DF2 relaxation of a slab in our DFT code, 5 runs (120 atoms): 123 to 225 s each on 16 vCPUs (AMD EPYC).", "rev-vdW-DF2 single point on a slab in our DFT code, with a search for lower electronic states, 4 runs (120 to 128 atoms): 61 to 1,885 s each on 16 vCPUs (AMD EPYC, Intel Xeon).", "a search for a fragment's poses with the learned potential PET-MAD (104 atoms): 757 s on 16 vCPUs (AMD EPYC).", "a search for a step's saddles with the learned potential PET-MAD, 2 runs (104 to 128 atoms): 642 to 3,573 s each on 16 vCPUs (AMD EPYC, Intel Xeon).", "a search for a fragment's poses among spectators with the learned potential PET-MAD (128 atoms): 1,456 s on 16 vCPUs (AMD EPYC).", "rev-vdW-DF2 search for a saddle and its ends in our DFT code, with the learned potential PET-MAD choosing the steps (128 atoms): 1,120 s on 16 vCPUs (AMD EPYC).", "r²SCAN+rVV10 single point on a slab in our DFT code, with a search for lower electronic states, 2 runs (120 to 128 atoms): 291 to 480 s each on 16 vCPUs (AMD EPYC).", "optB88-vdW single point on a slab in our DFT code, with a search for lower electronic states, 2 runs (120 to 128 atoms): 84 to 122 s each on 16 vCPUs (AMD EPYC).", "RPBE single point on a slab in our DFT code, with a search for lower electronic states, 2 runs (120 to 128 atoms): 105 to 177 s each on 16 vCPUs (Intel Xeon).", "rev-vdW-DF2 force constants of an adsorbate by finite differences in our DFT code, 2 runs (128 atoms): 606 to 774 s each on 16 vCPUs (AMD EPYC)."]}